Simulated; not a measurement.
{"formula": "La2PdPtSi4", "space_group": "Amm2", "property": "Bader charges", "method": {"name": "r²SCAN, with Bader's analysis of the density", "program": "our DFT code", "known_error": "In our tests on over 100 crystals, our DFT code's and VASP's mean charges of an element differed by 0.01 e in the median, and by about 0.3 e at most, in perchlorates, where our DFT code's match a calculation with all the electrons."}, "notes": ["Sites are numbered by element in the order of the structure's list, and are given only where an element's atoms differ by 0.05 e or more.", "A Bader charge is not an oxidation state: in a salt it's usually smaller, and in an alloy it also counts how the atoms share the space.", "Our own script averages the atoms' charges, and gives any maximum of the density on a bond between two like atoms of a non-metal or metalloid to those atoms.", "Electrons between the atoms, as in an electride, count as an atom's unless the density has a maximum there.", "The values leave out spin–orbit coupling."], "structure": {"cell": {"a": 4.257, "b": 4.355, "c": 16.999}, "sites": [["La", "2a", 0, 0, 0], ["La", "2b", 0.5, 0, 0.2113], ["Pd", "2a", 0, 0, 0.7854], ["Pt", "2b", 0.5, 0, 0.4247], ["Si", "2a", 0, 0, 0.3545], ["Si", "2a", 0, 0, 0.6405], ["Si", "2b", 0.5, 0, 0.5682], ["Si", "2b", 0.5, 0, 0.856]], "relaxed_in": "r²SCAN", "starting_structure": "a calculated one from the Open Quantum Materials Database"}, "values": {"mean_charges_e": {"La": 1.54, "Pd": -1.18, "Pt": -1.88, "Si": -0.01}, "charges_of_unlike_sites_e": {"Si1": 0.58, "Si2": -0.66, "Si3": -0.49, "Si4": 0.55}, "mean_basin_volumes_Å3": {"La": 21.3, "Pd": 20.5, "Pt": 24.2, "Si": 17.6}}, "ground_state": {"method": "r²SCAN", "program": "our DFT code", "energy_above_hull_meV_per_atom": 11, "magnetic_order": "none"}, "run_times": {"this_property": ["Our DFT code, r²SCAN single point with Bader charges (8 atoms, 512 k-points): 29 s on 4 vCPUs (AMD EPYC)."]}}